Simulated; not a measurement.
{"film": "Ir", "face": "Ir(111)", "precursor": "Ir(CH2CHCH2)3", "co_reactants": ["O2"], "about": "A calculated cycle of thermal atomic layer deposition (ALD), in growth on one face of the film itself, so it says nothing of nucleation on another material. Its values are calculated, and use a measurement only where they say so. The precursor and the process may never have been tried, and volatility wasn't calculated. * marks an adsorbed species, (g) a gas and (s) a solid. Formulas show which atoms are joined, and no multiple bonds.", "caveat": "In rev-vdW-DF2's tests of this slab with Cl, CO and an adatom, a finer k-mesh than the energies' moved an energy of adsorption by up to 0.02 eV (1.0%), a wider cell (where the site was the same) by 0.05 eV (2.3%), and more held layers by 0.06 eV (2.9%), where the percentages are of those energies' mean size.", "series": ["Thermal ALD on Ir(111) with O2, in which the metal's precursor changes", "Thermal ALD on Ir(111) from Ir(CH2CHCH2)3, in which the co-reactant changes", "Thermal ALD from Ir(CH2CHCH2)3 and O2, in which the film or its face changes"], "conditions": "Ir(CH2CHCH2)3 at 10 Pa for 2 s, then O2 at 100 Pa for 10 s, each followed by 5 s in vacuum.", "method": {"slab": "The slab was cut from the crystal at rev-vdW-DF2's lattice (a = 3.859 Å), and is 11.1 Å thick, with its lowest 67% of atoms held.", "dft": "Plane-wave PAW DFT in our DFT code. Each adsorbed fragment and each step was calculated alone on a slab about 11 to 14 Å wide. Learned potentials proposed poses and paths, and rev-vdW-DF2 gave the structures and the adsorbates' harmonic vibrations. r²SCAN+rVV10, optB88-vdW and RPBE are single points on those. optB88-vdW is close kin to rev-vdW-DF2, so their agreement shows little. RPBE has no dispersion, and can leave a molecule unbound on those structures, which acts as a false barrier to its landing, so its kinetics means little for bulky precursors.", "network": "The steps were listed by rule: the loss of each ligand, the scissions of small fragments, chosen transfers of H and of ligands, and the ways to volatile products. A step outside that list may be faster. A metal complex or silane that any of our cycles doses is taken only in the pose in which it lands, even where a step makes it on the face. Some have a form that is lower by 0.2 to about 2 eV, so such a step can be far too slow. A larger ligand breaks down only by the one or two routes that a rough search with the learned potential PET-MAD found easiest, and takes H in one order. That choice matters: for one Ru precursor, adding other cycles' carbon fragments cut the growth 7 to 600 times, and the precursor's own deposition thousands of times.", "rates": "Harmonic transition-state theory, on the adsorbates' own modes less a saddle's lowest, with those under 50 cm⁻¹ raised to that, and ideal gases with their full entropy. There's no tunnelling, and equivalent paths count once. Diffusion and a molecule's landing in its adsorbed state are assumed to have no barrier. An atom joins or leaves a solid, with no barrier, as a bare adatom. On a flat face a lone one usually lies well above the solid, so the last ligand may leave more easily at a real step or island. A metal atom can also do so with one of the face's O, as at a kink, and in a further run with one halogen. Either can give etching, which may or may not be real. Where DFT's layers of a compound film's own elements, or of Al or Zn, gather into islands, atoms also pass straight between those and the solids, which can speed etching as well as growth, though a step's values are a lone adatom's. Other atoms first have to leave theirs.", "simulation": "Our own mean-field rate equations, with 15 sites a nm² and nothing fitted to measurements, ran from the clean face for up to 100 cycles. Residues can go on building up for thousands, so even a growth that isn't marked as still changing may later fall, or stop. By-products never return, one with a metal, Si or B but no C or H leaves no faster than its vapour pressure in that functional allows (where it isn't also a reactant, and the calculated solids and 100 Pa of O2 can make it up; RPBE's is often many powers of ten above the others', and can give false etching), and the face keeps its structure. In a cycle, residues stay on top and block the face, and a solid that their chemical potentials favour is only noted. The precursor was also run by itself, on the steps that all its cycles on this face share, and once more with its metal's carbides, nitrides, oxides and phosphides free to grow and one atomic layer of the film within reach. Any carbon of its own can also become graphite, with no barrier, in a third such run, and in no other. In those three its own O, and its N except on a nitride, are crowded as its other fragments are. No other solid has a surface of its own, so the model can miss the growth of an oxide that ends a real window. The cycles ended sooner only where they repeated exactly, or were very slow to integrate. Any others are marked as still changing if their deposit varied by over 5% plus 0.005 atoms a nm² in the last 30, unless they swing. A swing's mean can depend on the time steps. Bare foreign adatoms that are under 1e-20 a site name no solid, unless the face also holds islands of them, or bare carbon chains.", "crowding": "A fragment's binding weakens as in DFT's layers of it, or of one with the same two or more atoms other than H, and steeply beyond the densest, which a small cell can make too sharp for a large ligand. Any other, and NH3, is raised by the layer's spreading pressure times its van der Waals footprint, and if it's volatile by at most its binding. Any attraction in DFT's layers is left out, unless single atoms gather into islands. A gas with a calculated vapour pressure counts as volatile above 1e-4 Pa, a sharp switch that can itself start or stop the growth. Only this cycle's own layers lend their curves, so another cycle on this face may crowd the same fragment differently. A molecule that may lie on top of the layer takes almost no room, so one that evaporates slowly can pile up past a layer. A metal complex's saddle is raised as its reactants are, and any other by the mean of its two sides. There are no hydrogen bonds between unlike species, so NH3 and H2O are hindered too much. In 5678 of our rev-vdW-DF2 calculations of a fragment or a saddle in a layer of another, made after this rule was chosen, the mean rise was 0.52 eV, and 0.80 eV by this rule, whose mean error was 0.50 eV (77% of the rises' mean size). 40% of those layers were of O, CO, Cl or F, and 75% on pure metals. A full layer can jam, since a step's products need their whole size in it, which can give a false lack of growth. Growth can be very sensitive to those sizes: making one residue 7% smaller cut one cycle's a hundredfold, and giving fragments that differ only in H their own sizes, in place of one, moved some onsets by over 200 K, in several functionals alike. The model also assumes that H crowds only H, that bare metal atoms crowd only each other, that a co-reactant's own O, N, halogen, Si, B, Al or Zn species crowd only each other (but for O beside a halide or oxide precursor), and that all the rest crowd each other. In DFT's layers those groups do crowd each other. The assumption stands in for a real layer's defects and for reactions on top of it, so the groups' amounts can add up to more than a real face holds. One further run has a single group. Where a layer was calculated in two cells, and its lone fragment binds more strongly in the wider one than in the narrower, that gain is left out, as is any smaller repulsion."}, "checks_against_measurements": ["This model missed our pass mark against published processes (70% of each outcome right, and temperatures within 50 K, better than guessing their median and 75% in order). So did an earlier version, whose cases guided its changes. It ran at its own doses, on flat faces, and is fitted to no case, but wasn't built blind to any. Growth counted, self-limited or not, at any temperature that the paper tried, unless one foreign solid stayed favoured. The figures are rev-vdW-DF2's. Its new cases are too few for a pass. Of 6 processes that grew the metal, it grew it in 3, but all of those are just old cases with one more dose. In 6 that grew an oxide or a nitride, it grew no metal, but nothing else either. For 7 precursors, its temperatures of decomposition were a mean 219 K from the published ones (42% of the absolute temperature; +162 K with its sign), or 120 K (23%; +40 K) if their carbon can become graphite, against 85 K for guessing their median. Many of the published ones are only upper bounds, and one is disputed. On the old cases, which are no test of the changes, it grew the metal in 19 of the 24 that did (RPBE in 4, and rev-vdW-DF2 in 2 if every adsorbate crowds every other), and wrongly in 3 of the 11 that didn't. It was off by 78 K (16%; +58 K) in 18 lowest reported temperatures of growth, against 47 K for guessing, and by 267 K (50%; +255 K) in 8 of decomposition, or 126 K (24%; +37 K) with graphite, against 86 K. Temperatures outside 50 to 650 °C count as those ends, and without graphite 9 of the 15 precursors didn't decompose below 650 °C. Most of the processes that grew the metal burn the ligands of Ru, Rh or Ir, and none confirms the model's growth from a chloride, or of a silicide or an aluminide.", "Against the tabulated enthalpies of 26 whole reactions of 12 precursors (halides, carbonyls and RuO₄), for each molecule of precursor, the mean absolute error was 1.57 eV (47% of the mean size) in rev-vdW-DF2, 1.59 (47%) in r²SCAN+rVV10, 1.94 (57%) in optB88-vdW and 1.76 (52%) in RPBE. Every one was too far uphill in every method, so the methods' spread doesn't show this error. VASP repeated three of them in all but RPBE, and was a further 0.05 to 0.36 eV uphill (2% to 13% of the error). In rev-vdW-DF2, 93 differences between them of over 0.3 eV (5.1 on average) were 15% off, and 95% had the right sign. So rev-vdW-DF2 missed our pass mark (0.5 eV and 15%). For 3 that burn two precursors' ligands, the mean absolute error was 5.53 eV (8.9% of the mean size) in rev-vdW-DF2, 4.46 (7.1%) in r²SCAN+rVV10, 5.67 (9.1%) in optB88-vdW and 4.88 (7.8%) in RPBE. So rev-vdW-DF2 missed our pass mark (the same).", "Against 15 barriers of small molecules on Ru, Rh, Ir and NiAl, derived from measurements (three are those of functionals that match molecular beams, one of them RPBE), the mean absolute error was 0.41 eV (46% of the mean size) in rev-vdW-DF2, 0.50 (55%) in r²SCAN+rVV10, 0.35 (39%) in optB88-vdW and 0.16 (18%) in RPBE. On average rev-vdW-DF2 put the 7 from the gas 0.56 eV (77%) too low, the 5 splittings on the surface 0.29 eV (31%) too low and the 3 recombinations 0.28 eV (22%) too high. In rev-vdW-DF2, 29 differences between them of over 0.2 eV (0.87 on average) were 58% off, and 86% had the right sign. So rev-vdW-DF2 missed our pass mark (0.2 eV and 25%, with differences under 50% off and 85% right in sign). RPBE met it. Trends between faces are barely tested. No measured case had a halogen, a precursor or a large ligand, or was on Mo or a silicide.", "Against 9 binding energies of H, O and small molecules on Ru, Rh and Ir, derived from measurements, the mean absolute error was 0.33 eV (29% of the mean size) in rev-vdW-DF2, 0.49 (43%) in r²SCAN+rVV10, 0.33 (29%) in optB88-vdW and 0.29 (25%) in RPBE. In rev-vdW-DF2, all of them were too strong. RPBE's error is mostly that of NH₃ and two alkanes, which it binds too weakly or not at all. In rev-vdW-DF2, 7 differences between them of over 0.2 eV (0.61 on average) were 25% off, and 100% had the right sign. So rev-vdW-DF2 missed our pass mark (0.2 eV and 25%, with differences under 50% off and 85% right in sign). Trends between faces are barely tested. No measured case had a halogen, a precursor or a large ligand, or was on Mo or a compound."], "this_network": {"fragments": 64, "steps": {"with a saddle": 129, "with an estimated top": 5, "left out for want of a value": 1}, "layers": 11, "left_out": ["CH3CH* + O* → CH3C* + OH*"]}, "how_steps_are_given": "Each functional's list is the reaction energy and the barrier (electronic, in eV), and log10 of the rate constant per second at 200, 300 and 400 °C. All are for the bare face, and count from reactants that lie apart, so crowding changes them. A rate is the constant times each reactant's coverage, and a landing's is for one site at its dose's pressure. The bonds and the prefactor are rev-vdW-DF2's, and the prefactor goes with the electronic barrier at 300 °C. The lists of fastest steps rank only scissions, chosen transfers and desorption, and not additions or most other reverse steps, which may be faster.", "cycle": {"simulation": "rev-vdW-DF2's at 275 °C", "outcome": "self-limited growth", "its last cycle's balance for each Ir atom, to two figures, without traces but with side reactions, which an endless supply of gas can make huge": "Ir(CH2CHCH2)3(g) + 10 O2(g) → Ir(s) + 8.4 CO2(g) + 0.59 CO(g) + 4.3 H2(g) + 3.2 H2O(g)", "route": "One closed route along that cycle's net flows, for one unit of Ir. Others run beside it, so its net reaction needn't be the balance.", "net": {"reaction": "Ir(CH2CHCH2)3(g) + 21/2 O2(g) → Ir(s) + 9 CO2(g) + 9/2 H2(g) + 3 H2O(g)", "electronic energy, and free energy at 200, 300 and 400 °C with each gas at 1 bar, in eV": {"rev-vdW-DF2": [-43.84, -47.05, -47.62, -48.2], "r²SCAN+rVV10": [-43.07, -46.28, -46.85, -47.43], "optB88-vdW": [-43.92, -47.14, -47.7, -48.28], "RPBE": [-43.16, -46.37, -46.94, -47.52]}, "agreement": "The functionals agree on the sign at 300 °C, where they differ by up to 0.85 eV, or 2% of its mean size.", "by_other_methods": {"about": "Enthalpy at 298 K, partly from measurement. The gases and the solid's free atoms are in each method, in Gaussians, with rev-vdW-DF2's vibrations. The atoms condense by their elements' measured enthalpies of sublimation (CRC Handbook, 2000), and a compound forms from its elements in rev-vdW-DF2. It has no spin–orbit coupling, whose lowering of a heavy atom would put deposition further downhill. No rate or simulation uses it. Against the tabulated enthalpies of 12 reductions of gaseous halides and oxides by H₂, the mean absolute error was 0.46 eV (20% of the mean size) in ωB97M-V, 0.55 (23%) in ωB97M(2) and 0.35 (15%) in CCSD(T). So ωB97M-V missed our pass mark (0.5 eV and 15%). On the 26 reactions by which the slabs' methods were checked, the mean absolute error was 0.72 eV (21% of the mean size) in ωB97M-V, 0.85 (25%) in ωB97M(2) and 0.32 (9.4%) in CCSD(T). On the 3 that burn ligands, the mean absolute error was 1.68 eV (2.7% of the mean size) in ωB97M-V, 1.68 (2.7%) in ωB97M(2) and 0.32 (2.1%) in CCSD(T) (on the 1 that gave a value). No scored case had Rh or Ir.", "enthalpy_at_25_°C_eV": {"CCSD(T)": -46.3, "ωB97M-V": -45.65, "ωB97M(2)": -45.21}}}, "doses": [{"dose": "Ir(CH2CHCH2)3", "sum": "Ir(CH2CHCH2)3(g) → Ir(s) + 3 CHCHC* + 9/2 H2(g)", "steps": [{"step": "Ir(CH2CHCH2)3(g) → Ir(CH2CHCH2)3*", "rev-vdW-DF2": [-1.47, 0.0, 3.7, 3.6, 3.6], "r²SCAN+rVV10": [-1.8, 0.0, 3.7, 3.6, 3.6], "optB88-vdW": [-1.54, 0.0, 3.7, 3.6, 3.6], "RPBE": [0.05, 0.05, -2.1, -1.9, -1.8]}, {"step": "Ir(CH2CHCH2)3* → Ir(CH2CHCH2)2* + CH2CHCH2*", "note": "Its top isn't a converged saddle, but is held where a learned potential's was.", "rev-vdW-DF2": [-3.04, 0.26, 10.5, 10.9, 11.2], "r²SCAN+rVV10": [-3.44, 0.1, 12.3, 12.3, 12.4], "optB88-vdW": [-2.91, 0.38, 9.3, 9.9, 10.3], "RPBE": [-2.09, 1.09, 1.7, 3.6, 5.0], "log10_prefactor": 13.2}, {"step": "Ir(CH2CHCH2)2* → Ir(CH2CHCH2)(CH2CHCH)* + H*", "rev-vdW-DF2": [-0.34, 0.4, 9.6, 10.1, 10.5], "r²SCAN+rVV10": [-0.47, 0.34, 10.3, 10.7, 11.0], "optB88-vdW": [-0.29, 0.51, 8.4, 9.2, 9.7], "RPBE": [-0.25, 0.5, 8.5, 9.2, 9.8], "bonds_at_the_saddle": "C–H 1.48 Å", "log10_prefactor": 13.7}, {"step": "Ir(CH2CHCH2)(CH2CHCH)* → Ir(CH2CHCH2)* + CH2CHCH*", "rev-vdW-DF2": [0.07, 0.47, 8.6, 9.5, 10.1], "r²SCAN+rVV10": [0.1, 0.56, 7.7, 8.7, 9.5], "optB88-vdW": [0.12, 0.48, 8.5, 9.4, 10.1], "RPBE": [-0.21, 0.3, 10.5, 11.1, 11.5], "bonds_at_the_saddle": "Ir–C 2.75 Å", "log10_prefactor": 13.7}, {"step": "CH2CHCH* → CH2CHC* + H*", "rev-vdW-DF2": [-0.2, 0.31, 10.7, 11.1, 11.4], "r²SCAN+rVV10": [-0.25, 0.27, 11.2, 11.5, 11.8], "optB88-vdW": [-0.16, 0.38, 10.0, 10.6, 11.0], "RPBE": [-0.17, 0.35, 10.4, 10.9, 11.2], "bonds_at_the_saddle": "C–H 1.50 Å", "log10_prefactor": 13.9}, {"step": "CH2CHC* → CHCHC* + H*", "rev-vdW-DF2": [0.11, 0.71, 6.8, 7.9, 8.7], "r²SCAN+rVV10": [0.0, 0.63, 7.6, 8.6, 9.3], "optB88-vdW": [0.18, 0.81, 5.6, 7.0, 7.9], "RPBE": [0.2, 0.8, 5.8, 7.1, 8.0], "bonds_at_the_saddle": "C–H 1.46 Å", "log10_prefactor": 14.1}, {"step": "CH2CHCH2* → CH2CCH2* + H*", "times": "2", "rev-vdW-DF2": [-0.05, 0.4, 9.6, 10.1, 10.5], "r²SCAN+rVV10": [-0.11, 0.35, 10.1, 10.6, 10.9], "optB88-vdW": [0.02, 0.51, 8.5, 9.2, 9.7], "RPBE": [0.02, 0.49, 8.7, 9.4, 9.8], "bonds_at_the_saddle": "C–H 1.49 Å", "log10_prefactor": 13.6}, {"step": "CH2CCH2* → CH2CCH* + H*", "times": "2", "rev-vdW-DF2": [-0.16, 0.41, 9.6, 10.2, 10.6], "r²SCAN+rVV10": [-0.2, 0.37, 10.0, 10.5, 10.8], "optB88-vdW": [-0.1, 0.5, 8.6, 9.3, 9.8], "RPBE": [-0.1, 0.47, 8.9, 9.6, 10.1], "bonds_at_the_saddle": "C–H 1.45 Å", "log10_prefactor": 13.7}, {"step": "CH2CCH* → CH2C* + CH*", "times": "2", "rev-vdW-DF2": [-0.63, 0.81, 4.8, 6.3, 7.3], "r²SCAN+rVV10": [-0.77, 0.75, 5.4, 6.8, 7.7], "optB88-vdW": [-0.58, 0.85, 4.3, 5.9, 7.0], "RPBE": [-0.63, 0.81, 4.8, 6.3, 7.3], "bonds_at_the_saddle": "C–C 2.22 Å", "log10_prefactor": 13.4}, {"step": "CH2C* → CHC* + H*", "times": "2", "rev-vdW-DF2": [0.66, 1.44, -0.1, 2.3, 4.0], "r²SCAN+rVV10": [0.58, 1.46, -0.4, 2.0, 3.8], "optB88-vdW": [0.72, 1.5, -0.8, 1.7, 3.5], "RPBE": [0.75, 1.55, -1.3, 1.3, 3.1], "bonds_at_the_saddle": "C–H 1.60 Å", "log10_prefactor": 14.9}, {"step": "CHC* + CH* → CHCHC*", "times": "2", "rev-vdW-DF2": [0.0, 1.27, -0.5, 1.8, 3.4], "r²SCAN+rVV10": [0.08, 1.4, -1.9, 0.7, 2.5], "optB88-vdW": [-0.05, 1.25, -0.3, 2.0, 3.6], "RPBE": [-0.01, 1.27, -0.6, 1.8, 3.4], "bonds_at_the_saddle": "C–C 2.00 Å", "log10_prefactor": 13.0}, {"step": "2 H* → H2*", "times": "9/2", "rev-vdW-DF2": [0.96, 1.01, 4.0, 6.0, 7.3], "r²SCAN+rVV10": [1.18, 1.19, 2.2, 4.4, 6.0], "optB88-vdW": [0.88, 0.95, 4.7, 6.5, 7.8], "RPBE": [0.77, 0.93, 4.9, 6.7, 7.9], "bonds_at_the_saddle": "H–H 0.76 Å", "log10_prefactor": 14.9}, {"step": "H2* → H2(g)", "times": "9/2", "rev-vdW-DF2": [0.05, 0.05, 11.1, 11.0, 11.0], "r²SCAN+rVV10": [0.06, 0.06, 11.0, 10.9, 10.9], "optB88-vdW": [0.06, 0.06, 11.0, 10.9, 10.9], "RPBE": [-0.02, 0.0, 11.8, 11.6, 11.5], "log10_prefactor": 11.4}, {"step": "IrO(CH2CHCH2)* → IrO* + CH2CHCH2*", "rev-vdW-DF2": [-0.63, 0.41, 8.5, 9.2, 9.8], "r²SCAN+rVV10": [-0.73, 0.41, 8.5, 9.3, 9.8], "optB88-vdW": [-0.59, 0.43, 8.2, 9.0, 9.6], "RPBE": [-0.6, 0.45, 8.1, 8.9, 9.5], "bonds_at_the_saddle": "Ir–C 2.32 Å", "log10_prefactor": 12.9}, {"step": "IrO* → Ir(s) + O*, as at a kink, with no saddle by assumption", "reaction_energy_eV": {"rev-vdW-DF2": -0.83, "r²SCAN+rVV10": -0.92, "optB88-vdW": -0.75, "RPBE": -0.41}}, {"step": "Ir(CH2CHCH2)* + O* → IrO(CH2CHCH2)*", "rev-vdW-DF2": [0.18, 0.62, 6.3, 7.5, 8.3], "r²SCAN+rVV10": [0.25, 0.65, 6.0, 7.3, 8.1], "optB88-vdW": [0.18, 0.6, 6.6, 7.7, 8.5], "RPBE": [0.36, 0.69, 5.6, 6.9, 7.8], "bonds_at_the_saddle": "Ir–O 2.43 Å", "log10_prefactor": 13.0}]}, {"dose": "O2", "sum": "3 CHCHC* + 21/2 O2(g) → 9 CO2(g) + 3 H2O(g)", "steps": [{"step": "O2(g) → O2*", "times": "21/2", "rev-vdW-DF2": [-1.59, 0.0, 5.2, 5.1, 5.1], "r²SCAN+rVV10": [-1.55, 0.0, 5.2, 5.1, 5.1], "optB88-vdW": [-1.61, 0.0, 5.2, 5.1, 5.1], "RPBE": [-0.87, 0.0, 5.2, 5.1, 5.1]}, {"step": "O2* → 2 O*", "times": "21/2", "rev-vdW-DF2": [-2.37, 0.13, 11.9, 12.1, 12.3], "r²SCAN+rVV10": [-2.57, 0.22, 10.9, 11.3, 11.6], "optB88-vdW": [-2.37, 0.1, 12.2, 12.4, 12.5], "RPBE": [-2.16, 0.13, 11.8, 12.1, 12.2], "bonds_at_the_saddle": "O–O 1.68 Å", "log10_prefactor": 13.2}, {"step": "CHCHC* + O* → CCHCHO*", "times": "3", "rev-vdW-DF2": [-0.27, 1.24, 0.0, 2.3, 3.9], "r²SCAN+rVV10": [-0.21, 1.4, -1.7, 0.9, 2.7], "optB88-vdW": [-0.34, 1.2, 0.5, 2.7, 4.2], "RPBE": [-0.44, 1.25, 0.0, 2.3, 3.9], "bonds_at_the_saddle": "C–O 2.19 Å", "log10_prefactor": 13.2}, {"step": "CCHCHO* → CCHCO* + H*", "times": "3", "rev-vdW-DF2": [-0.08, 0.65, 7.9, 8.9, 9.6], "r²SCAN+rVV10": [-0.07, 0.68, 7.5, 8.5, 9.3], "optB88-vdW": [-0.04, 0.71, 7.1, 8.3, 9.1], "RPBE": [-0.16, 0.56, 8.8, 9.6, 10.2], "bonds_at_the_saddle": "C–H 1.46 Å", "log10_prefactor": 14.5}, {"step": "CCHCO* → CHC* + CO*", "times": "3", "rev-vdW-DF2": [-0.43, 0.69, 6.9, 8.1, 8.9], "r²SCAN+rVV10": [-0.61, 0.68, 7.0, 8.2, 9.0], "optB88-vdW": [-0.43, 0.67, 7.1, 8.3, 9.1], "RPBE": [-0.52, 0.69, 6.9, 8.2, 9.0], "bonds_at_the_saddle": "C–C 2.06 Å", "log10_prefactor": 14.2}, {"step": "CHC* + O* → CHCO*", "times": "3", "rev-vdW-DF2": [-0.66, 1.32, -1.1, 1.3, 3.0], "r²SCAN+rVV10": [-0.48, 1.48, -2.9, -0.1, 1.8], "optB88-vdW": [-0.74, 1.29, -0.9, 1.5, 3.2], "RPBE": [-0.95, 1.3, -1.0, 1.5, 3.1], "bonds_at_the_saddle": "C–O 2.00 Å", "log10_prefactor": 12.9}, {"step": "CHCO* → CO* + CH*", "times": "3", "rev-vdW-DF2": [-1.31, 0.41, 9.4, 10.1, 10.6], "r²SCAN+rVV10": [-1.49, 0.37, 9.9, 10.5, 10.9], "optB88-vdW": [-1.3, 0.44, 9.2, 9.9, 10.4], "RPBE": [-1.37, 0.39, 9.6, 10.3, 10.8], "bonds_at_the_saddle": "C–C 1.66 Å", "log10_prefactor": 13.7}, {"step": "CH* + O* → HCO*", "times": "3", "rev-vdW-DF2": [0.29, 1.7, -4.9, -1.7, 0.5], "r²SCAN+rVV10": [0.35, 1.84, -6.3, -2.9, -0.5], "optB88-vdW": [0.21, 1.69, -4.7, -1.6, 0.6], "RPBE": [0.12, 1.67, -4.5, -1.4, 0.8], "bonds_at_the_saddle": "C–O 1.88 Å", "log10_prefactor": 13.2}, {"step": "HCO* → CO* + H*", "times": "3", "rev-vdW-DF2": [-1.07, 0.51, 8.8, 9.6, 10.2], "r²SCAN+rVV10": [-1.16, 0.61, 7.7, 8.8, 9.5], "optB88-vdW": [-1.07, 0.5, 8.9, 9.7, 10.3], "RPBE": [-1.24, 0.36, 10.4, 10.9, 11.3], "bonds_at_the_saddle": "C–H 1.18 Å", "log10_prefactor": 14.1}, {"step": "CO* + O* → CO2*", "times": "9", "rev-vdW-DF2": [0.8, 1.28, -0.9, 1.5, 3.2], "r²SCAN+rVV10": [0.99, 1.42, -2.3, 0.4, 2.2], "optB88-vdW": [0.75, 1.3, -1.0, 1.4, 3.0], "RPBE": [0.36, 1.35, -1.5, 1.0, 2.7], "bonds_at_the_saddle": "O–C 1.76 Å", "log10_prefactor": 12.8}, {"step": "CO2* → CO2(g)", "times": "9", "rev-vdW-DF2": [0.17, 0.17, 12.3, 12.5, 12.6], "r²SCAN+rVV10": [0.26, 0.26, 11.4, 11.7, 11.9], "optB88-vdW": [0.22, 0.22, 11.8, 12.0, 12.2], "RPBE": [-0.1, 0.0, 13.0, 13.1, 13.1], "log10_prefactor": 14.0}, {"step": "H* + O* → OH*", "times": "6", "rev-vdW-DF2": [0.26, 1.18, 1.0, 3.1, 4.6], "r²SCAN+rVV10": [0.29, 1.33, -0.6, 1.8, 3.5], "optB88-vdW": [0.25, 1.21, 0.7, 2.9, 4.4], "RPBE": [0.2, 1.17, 1.1, 3.2, 4.7], "bonds_at_the_saddle": "O–H 1.43 Å", "log10_prefactor": 13.5}, {"step": "2 OH* → H2O* + O*", "times": "3", "rev-vdW-DF2": [-0.49, 0.0, 13.0, 13.1, 13.1], "r²SCAN+rVV10": [-0.47, 0.0, 13.0, 13.1, 13.1], "optB88-vdW": [-0.48, 0.0, 13.0, 13.1, 13.1], "RPBE": [-0.58, 0.0, 13.0, 13.1, 13.1], "bonds_at_the_saddle": "O–H 1.23 Å, H–O 1.20 Å", "log10_prefactor": 13.1}, {"step": "H2O* → H2O(g)", "times": "3", "rev-vdW-DF2": [0.53, 0.53, 10.0, 10.8, 11.3], "r²SCAN+rVV10": [0.7, 0.7, 8.2, 9.3, 10.1], "optB88-vdW": [0.52, 0.52, 10.1, 10.9, 11.4], "RPBE": [0.08, 0.08, 13.0, 13.1, 13.1], "log10_prefactor": 15.5}]}]}, "competing_reactions": {"fastest_steps_of_each_reactant_and_ligand": {"Ir(CH2CHCH2)3*": [{"step": "Ir(CH2CHCH2)3* → Ir(CH2CHCH2)2* + CH2CHCH2*", "values": "as above"}, {"step": "Ir(CH2CHCH2)3* → Ir(CH2CHCH2)2(CH2CCH2)* + H*", "rev-vdW-DF2": [-2.81, 0.48, 9.4, 10.1, 10.7], "r²SCAN+rVV10": [-3.15, 0.42, 10.0, 10.6, 11.1], "optB88-vdW": [-2.63, 0.5, 9.1, 9.9, 10.5], "RPBE": [-1.61, 0.49, 9.2, 10.0, 10.5], "bonds_at_the_saddle": "C–H 1.83 Å", "log10_prefactor": 14.3}, {"step": "Ir(CH2CHCH2)3* → Ir(CH2CHCH2)2(CH2CHCH)* + H*", "rev-vdW-DF2": [-2.65, 0.33, 9.6, 10.1, 10.5], "r²SCAN+rVV10": [-3.02, 0.24, 10.6, 10.9, 11.2], "optB88-vdW": [-2.44, 0.4, 8.8, 9.5, 10.0], "RPBE": [-1.4, 0.85, 4.1, 5.6, 6.6], "bonds_at_the_saddle": "C–H 1.40 Å", "log10_prefactor": 13.0}, {"step": "Ir(CH2CHCH2)3* → Ir(CH2CHCH2)3(g)", "rev-vdW-DF2": [1.47, 1.47, 2.5, 5.2, 7.1], "r²SCAN+rVV10": [1.8, 1.8, -1.0, 2.3, 4.6], "optB88-vdW": [1.54, 1.54, 1.8, 4.6, 6.6], "RPBE": [-0.05, 0.0, 13.0, 13.1, 13.1], "log10_prefactor": 18.1}], "O2*": [{"step": "O2* → 2 O*", "values": "as above"}, {"step": "O2* → O2(g)", "rev-vdW-DF2": [1.59, 1.59, 0.3, 3.2, 5.1], "r²SCAN+rVV10": [1.55, 1.55, 0.8, 3.6, 5.5], "optB88-vdW": [1.61, 1.61, 0.2, 3.0, 5.0], "RPBE": [0.87, 0.87, 8.0, 9.5, 10.5], "log10_prefactor": 17.2}], "CH2CHCH2*": [{"step": "CH2CHCH2* → CH2CCH2* + H*", "values": "as above"}, {"step": "CH2CHCH2* → CH2CHCH* + H*", "rev-vdW-DF2": [-0.1, 0.47, 8.6, 9.2, 9.7], "r²SCAN+rVV10": [-0.18, 0.43, 9.0, 9.6, 10.0], "optB88-vdW": [-0.02, 0.59, 7.3, 8.2, 8.8], "RPBE": [-0.01, 0.57, 7.5, 8.3, 8.9], "bonds_at_the_saddle": "C–H 1.47 Å", "log10_prefactor": 13.3}, {"step": "CH2CHCH2* + O* → CH2CHCH* + OH*", "rev-vdW-DF2": [0.15, 1.38, -0.7, 1.7, 3.3], "r²SCAN+rVV10": [0.11, 1.49, -1.8, 0.7, 2.5], "optB88-vdW": [0.23, 1.42, -1.1, 1.3, 3.0], "RPBE": [0.19, 1.42, -1.0, 1.3, 3.0], "bonds_at_the_saddle": "C–H 1.43 Å, H–O 1.19 Å", "log10_prefactor": 13.8}]}, "the_precursor_alone": {"about": "One dose and purge of the precursor on the clean face at 400 °C, in rev-vdW-DF2's simulation.", "gases_given_off_less_taken_up_per_nm2": {"H2(g)": 6.5, "Ir(CH2CHCH2)3(g)": -1.4, "C2H2(g)": 1.1}, "left_on_each_nm2": {"CHCHC*": 2.8, "C*": 0.86, "CH*": 0.49, "C2*": 0.38, "CHC*": 0.086}, "one_of_its_routes": "Ir(CH2CHCH2)3(g) → Ir(s) + 3 CHCHC* + 9/2 H2(g)", "steps": [{"step": "Ir(CH2CHCH2)3(g) → Ir(CH2CHCH2)3*", "values": "as above"}, {"step": "Ir(CH2CHCH2)3* → Ir(CH2CHCH2)2* + CH2CHCH2*", "values": "as above"}, {"step": "Ir(CH2CHCH2)2* → Ir(CH2CHCH2)(CH2CHCH)* + H*", "values": "as above"}, {"step": "Ir(CH2CHCH2)(CH2CHCH)* → Ir(CH2CHCH2)* + CH2CHCH*", "values": "as above"}, {"step": "Ir(CH2CHCH2)* → Ir(CH2CHCH)* + H*", "rev-vdW-DF2": [0.27, 0.88, 4.0, 5.5, 6.5], "r²SCAN+rVV10": [0.2, 0.84, 4.5, 5.8, 6.8], "optB88-vdW": [0.33, 0.98, 3.0, 4.6, 5.7], "RPBE": [0.59, 1.18, 0.8, 2.8, 4.2], "bonds_at_the_saddle": "C–H 1.45 Å", "log10_prefactor": 13.2}, {"step": "Ir(CH2CHCH)* → Ir* + CH2CHCH*", "rev-vdW-DF2": [0.17, 0.84, 3.4, 4.9, 6.0], "r²SCAN+rVV10": [0.16, 0.88, 3.0, 4.6, 5.7], "optB88-vdW": [0.22, 0.88, 3.0, 4.6, 5.7], "RPBE": [0.46, 1.17, 0.0, 2.1, 3.6], "bonds_at_the_saddle": "Ir–C 2.78 Å", "log10_prefactor": 12.3}, {"step": "CH2CHCH2* → CH2CCH2* + H*", "values": "as above"}, {"step": "CH2CCH2* → CH2CCH* + H*", "values": "as above"}, {"step": "CH2CHCH* → CH2CHC* + H*", "times": "2", "values": "as above"}, {"step": "CH2CCH* → CH2C* + CH*", "values": "as above"}, {"step": "CH2CHC* → CHCHC* + H*", "times": "2", "values": "as above"}, {"step": "CH2C* → CHC* + H*", "values": "as above"}, {"step": "CHC* + CH* → CHCHC*", "values": "as above"}, {"step": "2 H* → H2*", "times": "9/2", "values": "as above"}, {"step": "H2* → H2(g)", "times": "9/2", "values": "as above"}, {"step": "Ir* → Ir(s)", "reaction_energy_eV": {"rev-vdW-DF2": -1.83, "r²SCAN+rVV10": -1.93, "optB88-vdW": -1.73, "RPBE": -1.72}}]}, "by_thermodynamics": {"about": "Each reactant's most favourable overall reaction by itself or with the film, whatever its rate, among the calculated solids and this network's gases, by rev-vdW-DF2's free energy at 300 °C.", "Ir(CH2CHCH2)3": {"reaction": "Ir(CH2CHCH2)3(g) → Ir(s) + 21/4 C(s) + 15/4 CH4(g)", "electronic energy, and free energy at 200, 300 and 400 °C with each gas at 1 bar, in eV": {"rev-vdW-DF2": [-5.59, -7.32, -7.64, -7.96], "r²SCAN+rVV10": [-5.74, -7.47, -7.79, -8.11], "optB88-vdW": [-5.63, -7.36, -7.69, -8.0], "RPBE": [-5.03, -6.76, -7.09, -7.4]}, "agreement": "The functionals agree on the sign at 300 °C, where they differ by up to 0.70 eV, or 9% of its mean size."}, "O2": {"reaction": "Ir(s) + O2(g) → IrO2(s)", "electronic energy, and free energy at 200, 300 and 400 °C with each gas at 1 bar, in eV": {"rev-vdW-DF2": [-2.81, -1.81, -1.61, -1.41], "r²SCAN+rVV10": [-2.98, -1.98, -1.78, -1.58], "optB88-vdW": [-3.06, -2.06, -1.87, -1.67], "RPBE": [-1.8, -0.8, -0.61, -0.41]}, "agreement": "The functionals agree on the sign at 300 °C, where they differ by up to 1.26 eV, or 86% of its mean size."}}, "decomposition_in_the_gas": {"method": "Single points in Gaussian bases in our DFT code, on PBE0-D3(BJ) structures, for the single steps that a search with the learned potential OrbMol-v2 found likeliest. Saddles have transition-state theory's rates, and bonds that break without one a ceiling, from rejoining at every collision. The rates are for 10 Pa of the vapour in 100 Pa of N2, and are forward ones alone, so less is lost where the products rejoin. Surfaces, chains and routes of several steps aren't counted, and can be far faster. Against 5 measured rates of silanes' and aluminium alkyls' eliminations at high pressure, the rates were off by a mean factor of 18.1 in ωB97M-V, 19.8 in PBE0-D3(BJ) and 86.0 in r²SCAN-D4. As free-energy barriers, in ωB97M-V, 8 differences between them of over 0.2 eV (0.68 on average) were 29% off, and 100% had the right sign. So ωB97M-V missed our pass mark (tenfold, with differences under 50% off and 85% right in sign). No transition metal's rate was checked, nor the slowing at low pressure. These rates aren't in the simulation.", "Ir(CH2CHCH2)3": {"no_result": "It isn't given here."}, "O2": {"fastest_at_400_°C": "O2 → 2 O", "log10 of a ceiling on the calculated channels' forward rate per second at 200, 300 and 400 °C": {"ωB97M-V": [-48.3, -38.7, -32.0], "PBE0-D3(BJ)": [-49.1, -39.4, -32.5], "r²SCAN-D4": [-51.4, -41.2, -34.1], "ωB97M(2)": [-47.9, -38.4, -31.7], "CCSD(T)": [-45.8, -36.6, -30.2]}}}}, "simulated_growth": {"about": "Simulated every 25 °C. Growth is the metal's atoms a nm² in the last cycle, and counts from 0.15. It's unlimited, as in chemical vapour deposition, if it's over 30 or if a dose of the precursor by itself still deposits over a quarter as much after 200 to 1,900 s of it, on the shared steps, which lack any traps or routes that this cycle's add. That deposit may then still be changing, by tenfold or more. What one reactant deposits otherwise is named at about that share, and etching is a net loss of the metal. Such rates assume an endless supply of gas. Self-limited growth needn't be saturated, since the cycle may clear the residues that stop a reactant by itself. A window is where growth is self-limited, the metal's share of the deposit is within 9 at.% of the film's, the precursor doesn't go on depositing with its residues, and no foreign solid is named. One is named only if it's favoured at the end of every dose (in unlimited growth, of the precursor's), among the elements and the incomplete set of compounds, nearly all binary, that were calculated. The face also has to hold over one atom a nm² of each of its foreign elements, even if only in whole ligands, so a solid may be favoured within a window too. Of several, the one that gains most for each of its atoms is named, though another may be more stable. Wherever growth passed those tests as self-limited, up to five cycles were also run with the precursor's dose 100 times as long, and likewise with that of any co-reactant with Al or Zn. The precursor's part of a deposit is its metal, and that co-reactant's is all the rest. Unless that part was then under 4.5 atoms a nm², or under 7.5 times the usual growth, whole runs followed with the dose 10 and 100 times as long, and one that swings gives its mean. A rise from one length to the next is steep if each usual dose's length adds over 0.15 atoms a nm², and over a quarter of the usual growth. Growth doesn't count as self-limited where that part passes 45 atoms a nm² (80 for the precursor on a metal, with a co-reactant of Si or B, or with one of Al or Zn where the precursor alone deposits under 0.15) with or after a steep rise, even if it then levels off. Where the hundredfold dose gave under 45, but over 13.5 and over 22.5 times the usual growth, a dose 1,000 times as long was run too, which counts only if its own rise is steep. All those runs start from the clean face, which a longer dose can poison sooner, so a rise can be missed. The amounts are given up to 400 °C, and not for the further runs. All four functionals put every checked deposition from a halide, a carbonyl or RuO4 too far uphill, by about half of its enthalpy's mean size, so a lack of growth, or etching, may be false even where they agree.", "doubt": "As the precursor lands, a ligand already lets go of much of its hold on the metal, so its binding includes that, and its first barriers aren't those of the whole molecule. Whether a search finds such a form is partly chance, and can make similar precursors' binding differ by over 2 eV. The precursor's carbon has no sink in the model's main runs, so any that stays shuts the face, and limits the growth by assumption. A lack of deposition by the precursor alone, or a window's upper end, is therefore no sign that it's stable. In the other limit, if its carbon can also become graphite with no barrier, which may be too easy, the precursor alone first goes on depositing at 200 °C in rev-vdW-DF2. Only bare C atoms and chains become graphite, so any other fragments can jam the face, and delay that by over 100 K. IrO2 or IrO3 leaves as fast as its vapour pressure in the model allows at 325 to 650 °C in rev-vdW-DF2; 500 to 650 °C in r²SCAN+rVV10; 325 to 650 °C in optB88-vdW. That rate is an upper bound, and the pressure can be several powers of ten off, so any etching, onset or end of growth there is unsure. Up to 400 °C the film is etched as IrO3 in only some functionals (400 °C in rev-vdW-DF2; 50 to 400 °C in RPBE), so that may be their error. At 50 °C that gas's vapour pressure is about 1e-21 Pa in rev-vdW-DF2, 1e-30 Pa in r²SCAN+rVV10, 1e-22 Pa in optB88-vdW and 1e2 Pa in RPBE.", "rev-vdW-DF2": {"°C": [100, 150, 200, 250, 300, 350, 400], "Ir in a cycle": [0.44, 1.5, 1.7, 1.8, 1.8, 1.2, -5.1], "Ir from the precursor alone, with no sink for its carbon": [0, 0, 0.0084, 0.017, 0.035, 0.084, 0.23], "Ir from the precursor alone, if its residues can form solids, and its carbon graphite, with no barrier": [0, 0, 2.0, 4.4, 37, 570, 6700], "still_changing_in_the_last_cycle": "75 to 125 °C", "C left in broken ligands by its first dose": [9.0, 12, 12, 12, 12, 11, 10], "at_50_°C_where_the_cycles_give_no_growth": {"left_on_each_nm2": {"O*": 10, "CH2CCH*": 2.6, "CCHCO*": 1.2, "CH*": 0.71}, "most_limiting_step": "CH* + OH* → CHOH*, in the dose and purge of O2. Its barrier on the bare face is 0.92 eV. Made ten times faster both ways, it raises the growth a few cycles later from 0.013 to 0.91, the most of 34 tried that pile up no residue. Over the last 20 of 200 more cycles the mean growth is 0.83 with that haste, and 0.012 without."}}, "r²SCAN+rVV10": {"outcomes": {"50 to 100 °C": "no growth of Ir, with solid C favoured", "125 to 200 °C": "self-limited growth, with solid C favoured", "225 to 325 °C": "self-limited growth", "350 to 600 °C": "unlimited growth, with solid C favoured", "625 to 650 °C": "etching"}, "°C": [100, 150, 200, 250, 300, 350, 400], "Ir in a cycle": [0.095, 0.64, 2.1, 2.5, 2.5, 2.5, 2.8], "Ir from the precursor alone, with no sink for its carbon": [0.028, 0, 0, 0.026, 0.2, 0.69, 1.1], "Ir from the precursor alone, if its residues can form solids, and its carbon graphite, with no barrier": [0.028, 0, 0, 1.7, 4.9, 49, 570], "atoms a nm² in a cycle with longer doses of Ir(CH2CHCH2)3": {"300 °C": {"times as long": [1, 10, 100], "Ir": [2.5, 4.2, 21]}, "325 °C": {"times as long": [1, 10, 100], "Ir": [2.5, 7.7, 60]}}, "still_changing_in_the_last_cycle": "100 to 150 °C", "earlier_cycles_that_did_grow_where_the_last_doesn't,_if_ten_or_more": {"100 °C": 47}, "C left in broken ligands by its first dose": [8.7, 12, 13, 12, 12, 12, 12], "at_100_°C_where_the_cycles_give_no_growth": {"left_on_each_nm2": {"O*": 9.6, "CH3CO*": 3.5, "CH*": 2.4, "CH3C*": 0.77}, "most_limiting_step": "CH* + OH* → CHOH*, in the dose and purge of O2. Its barrier on the bare face is 1.02 eV. Made ten times faster both ways, it raises the growth a few cycles later from 0.09 to 0.5, the most of 37 tried that pile up no residue. Over the last 20 of 200 more cycles the mean growth is 0.5 with that haste, and 0.037 without."}}, "optB88-vdW": {"outcomes": {"50 °C": "no growth of Ir, with solid C favoured", "75 °C": "self-limited growth, with solid IrO2 favoured", "100 °C": "no growth of Ir, with solid IrO2 favoured", "125 to 175 °C": "self-limited growth, with solid C favoured", "200 to 375 °C": "self-limited growth", "400 °C": "no growth of Ir", "425 to 650 °C": "etching"}, "°C": [100, 150, 200, 250, 300, 350, 400], "Ir in a cycle": [0.11, 0.53, 1.7, 1.9, 1.9, 1.8, 0.087], "Ir from the precursor alone, with no sink for its carbon": [0, 0, 0, 0.0094, 0.035, 0.14, 0.59], "Ir from the precursor alone, if its residues can form solids, and its carbon graphite, with no barrier": [0, 0.0062, 0.85, 4.1, 30, 450, 5000], "atoms a nm² in a cycle with longer doses of Ir(CH2CHCH2)3": {"375 °C": {"times as long": [1, 10, 100], "Ir": [1.4, 3.5, 24]}}, "still_changing_in_the_last_cycle": "75 to 100 °C", "earlier_cycles_that_did_grow_where_the_last_doesn't,_if_ten_or_more": {"50 °C": 20, "100 °C": 54}, "C left in broken ligands by its first dose": [8.8, 12, 12, 12, 12, 11, 9.3], "at_50_°C_where_the_cycles_give_no_growth": {"left_on_each_nm2": {"O*": 10, "CH2CCH*": 2.4, "CH3CO*": 2.2}, "most_limiting_step": "None was confirmed. Making CH2CCH* → CH2C* + CH* ten times faster both ways raises the growth a few cycles later from 0.0058 to 0.15, the most of 33 tried that pile up no residue, but that gain fades. Over the last 20 of 200 more cycles the mean growth is 0.013 with that haste, and 0.0058 without. No other step was followed so long."}}, "RPBE": {"outcomes": {"50 to 650 °C": "etching"}, "°C": [100, 150, 200, 250, 300, 350, 400], "Ir in a cycle": [-40, -280, -1300, -4600, -12000, -26000, -49000], "Ir from the precursor alone, with no sink for its carbon": [0, 0, 0, 0, 0, 0, 0], "Ir from the precursor alone, if its residues can form solids, and its carbon graphite, with no barrier": [0, 0, 0, 0, 0, 0, 0], "C left in broken ligands by its first dose": [0, 0, 0, 0, 0, 0.0058, 0.012]}, "rev-vdW-DF2, if every adsorbate crowds every other": {"50 to 75 °C": "no growth of Ir, with solid C favoured", "100 to 125 °C": "no growth of Ir, with solid IrO2 favoured", "150 to 225 °C": "no growth of Ir, with solid C favoured", "250 to 325 °C": "no growth of Ir, with solid IrO2 favoured", "350 °C": "self-limited growth", "375 °C": "no growth of Ir", "400 to 650 °C": "etching"}}, "one_simulated_cycle": {"about": "Cycle 3 of rev-vdW-DF2's simulation at 275 °C, on each nm². Only the largest amounts are given.", "doses": [{"dose": "Ir(CH2CHCH2)3", "gases_given_off_less_taken_up": {"H2(g)": 7.3, "CO2(g)": 3.5, "H2O(g)": 2.2, "Ir(CH2CHCH2)3(g)": -1.8, "CO(g)": 1.1}, "left_after_its_purge": {"CHCHC*": 3.6, "CH*": 0.79}}, {"dose": "O2", "gases_given_off_less_taken_up": {"O2(g)": -18, "CO2(g)": 12, "H2O(g)": 3.5, "H2(g)": 0.48}, "left_after_its_purge": {"O*": 10}}]}, "simulated_window_up_to_400_°C": {"rev-vdW-DF2": "175 to 350 °C", "r²SCAN+rVV10": "225 to 325 °C", "optB88-vdW": "200 to 375 °C", "RPBE": "none", "agreement": "The functionals disagree on whether there is one.", "rev-vdW-DF2, if every adsorbate crowds every other": "350 °C", "rev-vdW-DF2, if the steps whose tops weren't found have no barrier": "175 to 350 °C", "what the precursor's own deposition leaves of each window if its carbon can also become graphite with no barrier": {"rev-vdW-DF2": "175 °C", "r²SCAN+rVV10": "225 °C", "optB88-vdW": "none"}, "caveat": "Within rev-vdW-DF2's window, a long dose of the precursor by itself favours solid C. It might go on decomposing on that solid, which the model can't show, so a real window may end far lower.", "solids_within_a_cycle": "At 275 °C rev-vdW-DF2 favours solid C after Ir(CH2CHCH2)3, by 1.06 eV an atom; and IrO2 after O2, by 0.44 eV an atom. The model keeps such atoms on top, for another dose to remove, so a real film may be less pure, or that solid.", "self-limited growth, without the window's other conditions": {"rev-vdW-DF2": "75 to 350 °C", "r²SCAN+rVV10": "125 to 325 °C", "optB88-vdW": "75 and 125 to 375 °C", "RPBE": "none"}}}